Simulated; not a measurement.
{"formula": "Ba3Ho2OsO9", "space_group": "P-3m1", "property": "band gap", "method": {"name": "HSE06, without phonons or spin–orbit coupling", "program": "our DFT code", "known_error": "In our one test on a magnet of a 4d or 5d metal HSE06's gap was about 2 eV wider than the measured one, and in 44 magnetic insulators of 3d metals it missed by 0.7 eV on average."}, "notes": ["The least direct gap is taken within one spin.", "HSE06's band edges were sought on its k-mesh, at points where the ground state's bands lie at or near their edges, and where its own levels pointed to a narrower gap. So a place that symmetry doesn't fix is usually taken from those bands, and is only rough.", "Real 4f levels can lie within the gap, and absorb light below it.", "HSE06 with spin–orbit coupling isn't set up here for magnets.", "Spin–orbit coupling, which is left out, may change this gap.", "Coordinates of k are in the reciprocal axes of the conventional cell.", "The remaining notes are on the crystal's structure and ground state.", "Ho is calculated as trivalent, with its 4f electrons held in the core, so their moment and levels are left out. Its PAW file is pslibrary's, regenerated with an added f projector that was set by agreement with VASP.", "Without a U, r²SCAN can turn an insulating oxide or halide with moments into a metal.", "The ground state's values with spin–orbit coupling are our DFT code's without it, plus the changes that VASP finds in r²SCAN, since our DFT code can't add it with our PAW files that hold 4f electrons in the core.", "The magnetic orders were compared without spin–orbit coupling, which is strong on Os, and can change which is lowest.", "r²SCAN can give a metal moments that are too large, or that the real one lacks, and can choose the wrong order."], "caution": "Some of these results are doubtful; see the notes after them.", "structure": {"cell": {"a": 6.004, "c": 7.325}, "sites": [["Ba", "1a", 0, 0, 0], ["Ba", "2d", "1/3", "2/3", 0.3161], ["Ho", "2d", "1/3", "2/3", 0.8284], ["Os", "1b", 0, 0, 0.5], ["O", "3e", 0.5, 0, 0], ["O", "6i", 0.1522, 0.8478, 0.6494]], "relaxed_in": "r²SCAN", "starting_structure": "a guess, made by putting other elements into another crystal's structure, and relaxing or resizing it with learned potentials"}, "values": {"band_gap_eV": 0.91, "gap_type": "indirect", "valence_top_at": "near k = (0.4, 0, 0.5)", "conduction_bottom_at": "Γ", "least_direct_gap_eV": 1.16, "least_direct_gap_at": "near k = (0.4, 0, 0.5)", "band_gap_with_spin_orbit_eV": null}, "ground_state": {"method": "r²SCAN", "program": "our DFT code", "energy_above_hull_meV_per_atom": 0, "band_gap_eV": 0.0, "band_gap_with_spin_orbit_eV": 0.0, "magnetic_order_without_4f_moments": "ferromagnetic", "kind_of_order_is_decided_in_this_method": false}, "notes_on_the_results": {"notes": ["Both edges belong to the majority spin.", "HSE06's state is the lower of two that were found with the d or f orbitals filled differently, by 14 meV per atom.", "HSE06 can hold up moments and open a false gap in a compound of a 4d or 5d metal that is really a metal, as many ruthenates and molybdates are.", "The structure was relaxed as a metal's, since r²SCAN leaves it no gap.", "The remaining notes are on the crystal's structure and ground state.", "The magnetic order is undecided, since the lowest states are too close to rank with confidence.", "The Os ions lie on a symmetry axis and, by a rough count from the net moment, may have their d level partly filled. Uniform strains that split it led to no clearly lower state, but no run started from a Jahn–Teller distortion that alternates from ion to ion. So r²SCAN could have missed a gap that needs such a distortion, or an order of the orbitals or charges.", "The ground state's Fermi level lies about 0.5 eV above a gap of about 0.5 eV, with 2 electrons between them for every 15 atoms, and about 0.2 eV below a gap of about 0.5 eV, with 1 hole between them for every 15 atoms.", "Spin–orbit coupling takes the ground state's density of states at the Fermi level from 0.38 to 0.19 per eV per atom."]}, "run_times": {"this_property": ["Our DFT code, HSE06 single point with band energies (15 atoms, 100 k-points, bands at 7 k-points, spin-polarised): 13 min on 16 vCPUs (Intel Xeon).", "Our DFT code, HSE06 single point with band energies (15 atoms, 100 k-points, bands at 7 k-points, spin-polarised): 8.5 min on 32 vCPUs (Intel Xeon).", "Our DFT code, PBEsol+U single point, 4 runs (15 atoms, 18 k-points, spin-polarised): 18 s to 2.1 min each on 4 vCPUs (Intel Xeon), summing to 3.2 min.", "Our DFT code, PBEsol+U search for the lowest filling of the orbitals (15 atoms, 18 k-points, spin-polarised, light settings): 3.3 min on 4 vCPUs (Intel Xeon).", "Together these used 8.4 vCPU-hours."]}}